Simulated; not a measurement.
{"material": "amorphous Ho₀.₈Sn₀.₂O₁.₆ on 4H-SiC", "family": "amorphous insulators on GaN and silicon carbide", "design": {"channel": "4H-SiC", "host": "Ho", "guest": "Sn", "share": 0.2, "nitrogen": 0}, "what": "one cell of amorphous Ho₀.₈Sn₀.₂O₁.₆", "formula": "Ho32Sn8O64", "method": "Quenched from the melt with the learned potential PET-MAD, which also gave the vibrations, and relaxed with its cell in r²SCAN (our DFT code). The gap with vibrations is from one snapshot, so its difference from the gap at rest is noisy. A gap is at Γ. It passes over one filled level for every 20 anions, and up to as many empty ones that are spread over fewer than ten atoms. The optical permittivity is from r²SCAN in VASP.", "check_against_measurements": {"summary": "Barriers for holes were compared with 18 photoemission values from three groups, mostly of simple oxides on GaN. A change of insulator within one group's values was 0.63 eV off, against 1.03 eV for predicting no change, but among the metal oxides alone it was hardly better than predicting no change. Barriers for electrons failed the same check (1.6 eV off, no better than no change), and oxynitrides, the interface's own dipole and the other properties are unchecked.", "properties": {"barrier for holes": {"bar": "missed, with an error in a change of 0.63 eV, where 0.5 was allowed and predicting no change gives 1.03", "least_change_taken_as_resolved": "0.65 eV"}}, "failed": {"barrier for electrons": "an error in a change of 1.63 eV, against a bar of 0.50 and 1.60 for predicting no change"}}, "known_limit": "Against 12 measured cases on GaN and SiC, ten of this method's conduction edges were within about 0.8 eV, as often high as low. MgO's was about 3 eV too low, and that of an oxide of Al and Ti 1.5 eV too high. So a change in the barrier for electrons between insulators was no better than predicting none. Where our DFT code holds a lanthanide's 4f shell in the core, it uses pslibrary's PAW files with an added f projector. That projector was set by agreement with VASP, so a repeat in VASP isn't wholly independent.", "caveats": ["The learned potential treated Ho as Y. DFT has Ho with its 4f shell in the core, so the edges leave out any 4f levels.", "By our own rule, a cell is partly crystallised if its cations' strongest Bragg peak is over half a perfect crystal's. Glassy ones have 0.15 to 0.4 of it, and some lie between.", "The hybrid's gaps of these glasses can miss those of real films by about 2 eV either way. Silica's is 9.9 eV against a measured 8.9 (Afanas'ev and Stesmans, 2000), and MgO's barriers on GaN are 2.3 eV for holes and 0.1 for electrons, against a measured 1.2 and 2.8 (Supardan and colleagues, 2019)."], "quench_ps": 13.8, "partly_crystallised": false, "density_g_cm3": 8.182, "optical_permittivity_zz": 3.858, "gap_ev": {"r2scan": 3.228, "hse06": 4.228, "dielectric_dependent_pbe0": 5.053, "dielectric_dependent_pbe0_with_vibrations": 4.75}, "cations": {"Ho": {"anions_around": 6.656, "median_bond_angstrom": 2.293}, "Sn": {"anions_around": 5.625, "median_bond_angstrom": 2.052}}, "largest_force_left_ev_angstrom": 0.069, "structure_from_learned_potential": {"lattice_angstrom": [[11.473, 0.0, 0.0], [0.0, 11.473, 0.0], [0.0, 0.0, 11.473]], "sites_fractional": [["Ho", 0.8578, 0.4618, 0.0041], ["O", 0.8078, 0.8907, 0.9197], ["O", 0.1364, 0.4761, 0.4137], ["Ho", 0.7486, 0.2128, 0.4338], ["Sn", 0.8962, 0.2016, 0.1499], ["O", 0.7881, 0.0923, 0.2452], ["O", 0.4209, 0.4996, 0.3887], ["Sn", 0.062, 0.1809, 0.3595], ["O", 0.3964, 0.217, 0.494], ["O", 0.2488, 0.4654, 0.1713], ["O", 0.1532, 0.8718, 0.1074], ["Sn", 0.3669, 0.384, 0.0733], ["O", 0.9265, 0.2845, 0.3116], ["O", 0.3225, 0.0062, 0.2664], ["Ho", 0.4429, 0.0466, 0.424], ["Ho", 0.7382, 0.7199, 0.8805], ["Sn", 0.3144, 0.4413, 0.7444], ["O", 0.0363, 0.7357, 0.6138], ["Ho", 0.6061, 0.4753, 0.3874], ["Ho", 0.0442, 0.7184, 0.0685], ["O", 0.6734, 0.3575, 0.5397], ["Ho", 0.0842, 0.2681, 0.8987], ["Ho", 0.3021, 0.3516, 0.3962], ["O", 0.3093, 0.9964, 0.5565], ["O", 0.2641, 0.2659, 0.9911], ["O", 0.8339, 0.079, 0.7475], ["O", 0.6754, 0.6235, 0.2581], ["Ho", 0.2551, 0.1639, 0.6244], ["O", 0.0772, 0.134, 0.727], ["O", 0.0552, 0.8376, 0.8599], ["O", 0.9443, 0.5274, 0.6461], ["O", 0.4008, 0.7328, 0.0491], ["Ho", 0.0706, 0.4497, 0.2329], ["Ho", 0.1826, 0.8725, 0.2897], ["O", 0.3701, 0.4889, 0.9142], ["Sn", 0.5652, 0.6531, 0.1121], ["O", 0.6573, 0.6212, 0.5029], ["O", 0.6303, 0.8063, 0.0636], ["Ho", 0.8367, 0.6826, 0.5735], ["Ho", 0.5938, 0.7827, 0.3917], ["O", 0.2656, 0.3852, 0.5907], ["Ho", 0.0731, 0.4001, 0.5827], ["Ho", 0.8014, 0.4043, 0.688], ["Ho", 0.3289, 0.6156, 0.2635], ["Sn", 0.9476, 0.1114, 0.6118], ["O", 0.1425, 0.2426, 0.4955], ["Ho", 0.4458, 0.1469, 0.9096], ["O", 0.6009, 0.1092, 0.5299], ["O", 0.921, 0.6275, 0.9144], ["Ho", 0.0649, 0.6502, 0.7835], ["Ho", 0.5586, 0.6502, 0.66], ["Ho", 0.7531, 0.9503, 0.0877], ["Ho", 0.3125, 0.8168, 0.6055], ["O", 0.5288, 0.665, 0.8509], ["O", 0.3564, 0.0202, 0.0178], ["O", 0.0319, 0.0458, 0.4672], ["O", 0.1848, 0.6707, 0.9426], ["O", 0.1372, 0.6612, 0.2355], ["O", 0.2926, 0.6223, 0.72], ["O", 0.3342, 0.8375, 0.8003], ["O", 0.6589, 0.3225, 0.7877], ["O", 0.9057, 0.2744, 0.5673], ["O", 0.8156, 0.0337, 0.5203], ["O", 0.0245, 0.8264, 0.3692], ["O", 0.5161, 0.3089, 0.9892], ["O", 0.5837, 0.1008, 0.781], ["O", 0.7602, 0.2952, 0.0695], ["Ho", 0.6787, 0.9843, 0.6597], ["O", 0.4969, 0.8169, 0.5566], ["O", 0.6513, 0.31, 0.3109], ["Sn", 0.3538, 0.678, 0.8876], ["Sn", 0.8426, 0.6771, 0.2723], ["O", 0.8764, 0.8175, 0.1739], ["O", 0.7181, 0.7941, 0.6908], ["O", 0.2658, 0.7492, 0.4231], ["O", 0.1752, 0.2681, 0.2639], ["O", 0.9104, 0.5944, 0.4058], ["O", 0.4792, 0.5067, 0.1465], ["O", 0.6866, 0.5644, 0.0057], ["O", 0.8917, 0.329, 0.8531], ["O", 0.4742, 0.7405, 0.2514], ["O", 0.7838, 0.7991, 0.405], ["Ho", 0.2306, 0.1286, 0.1299], ["Ho", 0.739, 0.1878, 0.8912], ["O", 0.9274, 0.5655, 0.1551], ["O", 0.0354, 0.0764, 0.2209], ["O", 0.1401, 0.4178, 0.783], ["O", 0.1195, 0.0803, 0.9571], ["Ho", 0.0902, 0.6661, 0.4439], ["O", 0.4036, 0.2543, 0.1953], ["Ho", 0.5361, 0.2618, 0.6417], ["Ho", 0.8907, 0.9494, 0.3555], ["Ho", 0.5939, 0.2303, 0.1555], ["Ho", 0.4661, 0.9143, 0.1405], ["O", 0.3687, 0.2457, 0.7583], ["O", 0.5662, 0.956, 0.3025], ["O", 0.7145, 0.5641, 0.7489], ["O", 0.6013, 0.0722, 0.0421], ["Ho", 0.2177, 0.9078, 0.9357], ["O", 0.0041, 0.3287, 0.0756], ["O", 0.4844, 0.4619, 0.6961], ["Ho", 0.9605, 0.9932, 0.8727], ["Ho", 0.5712, 0.4666, 0.876], ["O", 0.873, 0.0965, 0.0106]]}, "structure_after_r2scan": {"lattice_angstrom": [[11.598, -0.015, 0.013], [-0.015, 11.29, 0.014], [0.013, 0.014, 11.239]], "sites_fractional": [["Ho", 0.856, 0.4704, 0.9988], ["O", 0.7949, 0.9042, 0.9143], ["O", 0.1326, 0.4738, 0.4198], ["Ho", 0.7522, 0.2152, 0.433], ["Sn", 0.8801, 0.218, 0.148], ["O", 0.7938, 0.0914, 0.2449], ["O", 0.4187, 0.5023, 0.3923], ["Sn", 0.0645, 0.1742, 0.3571], ["O", 0.3995, 0.2172, 0.4907], ["O", 0.2607, 0.4637, 0.1875], ["O", 0.184, 0.855, 0.1205], ["Sn", 0.3661, 0.3864, 0.0736], ["O", 0.9284, 0.2769, 0.3131], ["O", 0.3288, 0.0048, 0.2714], ["Ho", 0.4475, 0.0447, 0.4251], ["Ho", 0.7292, 0.7278, 0.8781], ["Sn", 0.3174, 0.4384, 0.7431], ["O", 0.0204, 0.7455, 0.6175], ["Ho", 0.6024, 0.4775, 0.379], ["Ho", 0.0485, 0.7205, 0.0728], ["O", 0.675, 0.3588, 0.5371], ["Ho", 0.0825, 0.2704, 0.9028], ["Ho", 0.3005, 0.3529, 0.3928], ["O", 0.3125, 0.9957, 0.5557], ["O", 0.2537, 0.2746, 0.996], ["O", 0.8397, 0.0795, 0.746], ["O", 0.6803, 0.6294, 0.2571], ["Ho", 0.2592, 0.1641, 0.6244], ["O", 0.0803, 0.1362, 0.7295], ["O", 0.0487, 0.8361, 0.8889], ["O", 0.9497, 0.5278, 0.6491], ["O", 0.3995, 0.7151, 0.0564], ["Ho", 0.0754, 0.4534, 0.2324], ["Ho", 0.1734, 0.893, 0.3038], ["O", 0.372, 0.4896, 0.9136], ["Sn", 0.5662, 0.649, 0.1138], ["O", 0.6541, 0.6203, 0.4985], ["O", 0.6195, 0.8097, 0.0593], ["Ho", 0.8284, 0.6777, 0.5786], ["Ho", 0.5998, 0.784, 0.3904], ["O", 0.2652, 0.3779, 0.5899], ["Ho", 0.074, 0.3947, 0.5887], ["Ho", 0.8035, 0.4042, 0.6864], ["Ho", 0.3219, 0.6244, 0.2731], ["Sn", 0.9541, 0.1101, 0.6111], ["O", 0.1417, 0.236, 0.4963], ["Ho", 0.4567, 0.1395, 0.9049], ["O", 0.6062, 0.109, 0.5232], ["O", 0.9125, 0.6348, 0.9085], ["Ho", 0.0547, 0.6523, 0.7857], ["Ho", 0.5539, 0.6467, 0.6552], ["Ho", 0.741, 0.9545, 0.0896], ["Ho", 0.3154, 0.8137, 0.6045], ["O", 0.5271, 0.667, 0.8487], ["O", 0.3606, 0.0197, 0.0175], ["O", 0.0362, 0.0329, 0.4694], ["O", 0.1821, 0.6616, 0.9397], ["O", 0.1314, 0.6424, 0.2365], ["O", 0.3054, 0.6228, 0.7119], ["O", 0.3259, 0.8398, 0.8038], ["O", 0.6619, 0.324, 0.7878], ["O", 0.9089, 0.2747, 0.5664], ["O", 0.8211, 0.0383, 0.516], ["O", 0.0118, 0.8075, 0.3476], ["O", 0.5067, 0.3088, 0.9823], ["O", 0.5897, 0.1015, 0.7726], ["O", 0.7519, 0.3059, 0.0623], ["Ho", 0.6886, 0.9866, 0.6555], ["O", 0.4923, 0.8132, 0.5498], ["O", 0.6621, 0.3139, 0.3029], ["Sn", 0.3511, 0.6768, 0.8877], ["Sn", 0.8488, 0.6825, 0.2742], ["O", 0.8676, 0.824, 0.1662], ["O", 0.7098, 0.796, 0.6868], ["O", 0.251, 0.7526, 0.4261], ["O", 0.1719, 0.2689, 0.2606], ["O", 0.9032, 0.5896, 0.4109], ["O", 0.4984, 0.4892, 0.1485], ["O", 0.6869, 0.5678, 0.0008], ["O", 0.8937, 0.332, 0.8503], ["O", 0.4754, 0.7344, 0.2588], ["O", 0.7854, 0.8024, 0.4096], ["Ho", 0.2384, 0.1308, 0.1325], ["Ho", 0.74, 0.1853, 0.8889], ["O", 0.9271, 0.5691, 0.153], ["O", 0.064, 0.0486, 0.2346], ["O", 0.1435, 0.4186, 0.784], ["O", 0.119, 0.0794, 0.9653], ["Ho", 0.08, 0.6632, 0.449], ["O", 0.4008, 0.2499, 0.1957], ["Ho", 0.5399, 0.2611, 0.6387], ["Ho", 0.8922, 0.9492, 0.3522], ["Ho", 0.5861, 0.2413, 0.1506], ["Ho", 0.452, 0.9022, 0.147], ["O", 0.374, 0.2427, 0.7579], ["O", 0.5687, 0.956, 0.2911], ["O", 0.7162, 0.5679, 0.7408], ["O", 0.6117, 0.0908, 0.0278], ["Ho", 0.2153, 0.9121, 0.9423], ["O", 0.9971, 0.3367, 0.0761], ["O", 0.4868, 0.458, 0.6943], ["Ho", 0.9581, 0.9951, 0.8803], ["Ho", 0.5717, 0.4665, 0.8756], ["O", 0.8743, 0.1019, 0.0151]]}, "run_times": ["r²SCAN and HSE06 on the channel's crystal in our DFT code (8 atoms): 8 s on 16 vCPUs (Intel Xeon).", "melt, quench and vibrations of the glass with PET-MAD, 6 runs (104 atoms): 1,401 to 1,928 s each on 4 vCPUs (AMD EPYC).", "r²SCAN relaxation of the glass in our DFT code, 6 runs (104 atoms): 164 to 677 s each on 16 vCPUs (AMD EPYC, Intel Xeon).", "levels of the glass in our DFT code, once with HSE06 and twice with dielectric-dependent PBE0, 6 runs (104 atoms): 376 to 603 s each on 16 vCPUs (Intel Xeon).", "melt and quench of the insulator on the channel with PET-MAD, 10 runs (271 atoms): 917 to 2,056 s each on 16 vCPUs (AMD EPYC).", "r²SCAN relaxation of the stack in our DFT code, 10 runs (367 atoms): 261 to 709 s each on 16 vCPUs (AMD EPYC, Intel Xeon)."]}